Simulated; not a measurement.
{"property": "how strain changes a point defect's energies", "host": "fluorite-type CoSi2", "formula": "CoSi2", "defect": "Fe on a site of Co", "symbol": "Fe_Co", "method": "Plane-wave PAW DFT, in a supercell of 96 sites with 6×6×6 k-points, Methfessel–Paxton smearing of 0.2 eV and the defect's own symmetry, at 0 K and without vibrations, dispersion or spin–orbit coupling. It started on that site and was rattled and relaxed, and no other site was searched. PBEsol relaxed the atoms to 0.005 eV/Å without strain, and to 0.01 at each strain of the series. r²SCAN and RPBE each moved the atoms again, without strain. Each method has its own lattice and elastic constants, and its cutoff's middle is 390 eV in PBEsol, 570 eV in r²SCAN and 390 eV in RPBE. Each relaxed cell was searched for lower electronic states of that symmetry. A strained one starts from the unstrained structure and magnetic order, so another form may come lower under strain. Dipoles come from the stress less the perfect supercell's, averaged over the defect's own symmetry.", "known_error": "On about 4×4×4 k-points the main method (PBEsol, or RPBE in Fe, Co and Ni) missed 63 measured volumes of solutes and vacancies in elemental metals by just over 25% of their mean size on average, with every clear sign right, which narrowly fails a mark that was set beforehand. It was worst in iron and for both vacancies that were checked, whose contractions came out about twice the measured ones. No compound was checked. The series' departures from straight lines depend on the k-mesh, and are unsure.", "definitions": "Strain and stress are positive in tension. The conventional cell's a lies along x and its b in the plane of x and y, and tensors are listed as xx, yy, zz, yz, xz and xy. The elastic dipole is minus the formation energy's slope in the strain, with the atoms' chemical potentials fixed. The relaxation volume is that energy's slope in the pressure, where 1 Å³ is 6.24 meV/GPa. It's the crystal's change of volume at a fixed number of sites. An atom's listed neighbours are only its nearest, and may leave out bonds that are over about a tenth longer. Under biaxial strain the crystal is a film on the named plane with a free face, and under uniaxial stress a bar along the named direction with free sides, both by linear elasticity.", "notes": [], "host_crystal": {"space_group": "Fm-3m", "a_b_c_Å": {"PBEsol": [5.312, 5.312, 5.312], "r²SCAN": [5.315, 5.315, 5.315], "RPBE": [5.391, 5.391, 5.391]}, "volume_per_atom_Å3": {"PBEsol": 12.49, "r²SCAN": 12.51, "RPBE": 13.05}, "bulk_modulus_GPa": {"PBEsol": 194, "r²SCAN": 197, "RPBE": 171}, "elastic_constants_in_PBEsol_GPa": {"C11": 263, "C12": 160, "C44": 96}}, "structure_in_PBEsol": {"point_group_within_0.04_Å": "m-3m", "in_words": "One Fe has 8 Si at 2.30 Å, and lies on a site of Co, which in the perfect crystal has 8 neighbours at a mean 2.30 Å.", "nearest_atoms_Å": ["Fe 0.00 0.00 0.00", "Si 1.32 1.32 1.32", "Si -1.32 -1.32 -1.32", "Si 1.32 1.32 -1.32", "Si 1.32 -1.32 1.32", "Si -1.32 1.32 -1.32", "Si 1.32 -1.32 -1.32", "Si -1.32 -1.32 1.32", "Si -1.32 1.32 1.32"]}, "Bader_charges_and_volumes_in_PBEsol": "Fe -0.98 e and 13.1 Å³; the perfect host's Co -1.17 e and 13.5 Å³; the perfect host's Si +0.58 e and 12.0 Å³", "elastic_dipole_eV": {"PBEsol": [0.8, 0.8, 0.8, 0.0, 0.0, 0.0], "r²SCAN": [0.9, 0.9, 0.9, 0.0, 0.0, 0.0], "RPBE": [0.7, 0.7, 0.7, 0.0, 0.0, 0.0]}, "relaxation_volume_Å3": {"PBEsol": 0.6, "r²SCAN": 0.7, "RPBE": 0.7}, "slopes_of_the_formation_energy": {"meV_per_%_of_biaxial_strain": {"(0 0 1)": {"PBEsol": -6, "r²SCAN": -7, "RPBE": -5}}, "meV_per_%_of_strain_under_uniaxial_stress": {"[1 0 0]": {"PBEsol": -2, "r²SCAN": -2, "RPBE": -2}}}, "agreement_of_the_methods": "Each of the defect's volumes and slopes has 3 methods. Of the 1 that aren't close to zero, they agree on every sign, and their range is a median 10% of the largest size.", "series_in_PBEsol": {"hydrostatic_pressure": {"volume_change_%": [-1.5, 0.0, 1.5], "pressure_GPa": [3.02, 0.0, -2.81], "defect": {"change_in_formation_energy_meV": [12, 0, -12], "mean_distance_from_Fe_to_its_8_nearest_Si_Å": [2.284, 2.296, 2.307]}}, "biaxial_strain_on_(0 0 1)": {"strain_%": [-2.0, -1.0, 0.0, 1.0, 2.0], "stress_GPa": [-4.57, -2.27, 0.0, 2.28, 4.63], "volume_change_per_unit_strain": 0.78, "defect": {"change_in_formation_energy_meV": [1, 3, 0, -9, -20], "mean_distance_from_Fe_to_its_8_nearest_Si_Å": [2.284, 2.29, 2.296, 2.302, 2.308]}}, "uniaxial_stress_along_[1 0 0]": {"strain_%": [-1.0, 0.0, 1.0], "stress_GPa": [-1.47, 0.0, 1.36], "volume_change_per_unit_strain": 0.24, "defect": {"change_in_formation_energy_meV": [1, 0, -3], "mean_distance_from_Fe_to_its_8_nearest_Si_Å": [2.294, 2.296, 2.297]}}}, "run_times": ["PBEsol relaxation, in the DFT code (96 atoms): 60 s on 32 vCPUs (Intel Xeon).", "PBEsol relaxation and search for lower states of the perfect supercell, in the DFT code (96 atoms): 55 s on 16 vCPUs (AMD EPYC).", "PBEsol relaxation and search for lower states, in the DFT code (96 atoms): 62 s on 32 vCPUs (AMD EPYC).", "PBEsol relaxations and searches for lower states under strain of the perfect supercell, in the DFT code, 3 runs (96 atoms): 101 to 382 s each on 16 vCPUs (AMD EPYC).", "PBEsol relaxations and searches for lower states under strain, in the DFT code, 3 runs (96 atoms): 268 to 1,622 s each on 32 vCPUs (Intel Xeon).", "r²SCAN relaxation and search for lower states of the perfect supercell, in the DFT code (96 atoms): 144 s on 16 vCPUs (AMD EPYC).", "r²SCAN relaxation and search for lower states, in the DFT code (96 atoms): 428 s on 32 vCPUs (Intel Xeon).", "RPBE relaxation and search for lower states of the perfect supercell, in the DFT code (96 atoms): 84 s on 16 vCPUs (AMD EPYC).", "RPBE relaxation and search for lower states, in the DFT code (96 atoms): 54 s on 32 vCPUs (AMD EPYC)."]}